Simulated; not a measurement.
{"material": "amorphous Y₀.₇Hf₀.₃O₁.₆₅ on InGaAs₂", "family": "amorphous insulators on silicon, germanium and other cubic channels", "design": {"channel": "InGaAs2", "host": "Y", "guest": "Hf", "share": 0.3, "nitrogen": 0}, "what": "one cell of amorphous Y₀.₇Hf₀.₃O₁.₆₅", "formula": "Hf11Y26O61", "method": "Quenched from the melt with the learned potential PET-MAD, which also gave the vibrations, and relaxed with its cell in r²SCAN (our DFT code). The gap with vibrations is from one snapshot, so its difference from the gap at rest is noisy. A gap is at Γ. It passes over one filled level for every 20 anions, and up to as many empty ones that are spread over fewer than ten atoms. The optical permittivity is from r²SCAN in VASP.", "check_against_measurements": {"summary": "This method failed its check, against internal photoemission from one group on 12 channels and photoemission from seven groups on silicon. Between channels, a change in the insulator's conduction edge over the channel's valence edge was 0.68 eV off (root mean square), where 0.5 was allowed and predicting no change gives 0.70. A change of insulator was 0.69 eV off for electrons, against 0.64, and 0.87 for holes, against 0.92. Without silica, both were about twice as far off as predicting no change. Against internal photoemission, the conduction edges of insulators other than silica lay 0.5 eV too low on silicon, on average, and 0.5 eV too high on germanium. Barriers for holes were 0.7 eV too high on average, and Al₂O₃'s and HfO₂'s on silicon 0.9 to 2.3 eV too high. Nine of the alloy channels weren't compared, SiGe among them. The channel's gap, which the barrier for electrons subtracts, is unchecked, as are the density, the permittivity and the bonds.", "properties": {}}, "caveats": ["By our own rule, a cell is partly crystallised if its cations' strongest Bragg peak is over half a perfect crystal's. Glassy ones have 0.15 to 0.4 of it, and some lie between.", "The hybrid's gaps of these glasses can miss those of real films by about 2 eV either way. Silica's is 9.9 eV against a measured 8.9 (Afanas'ev and Stesmans, 2000)."], "quench_ps": 13.8, "partly_crystallised": false, "density_g_cm3": 6.262, "optical_permittivity_zz": 3.929, "gap_ev": {"r2scan": 4.299, "hse06": 5.306, "dielectric_dependent_pbe0": 6.087, "dielectric_dependent_pbe0_with_vibrations": 5.716}, "cations": {"Hf": {"anions_around": 5.818, "median_bond_angstrom": 2.096}, "Y": {"anions_around": 6.385, "median_bond_angstrom": 2.294}}, "largest_force_left_ev_angstrom": 0.039, "structure_from_learned_potential": {"lattice_angstrom": [[11.161, 0.0, 0.0], [0.0, 11.161, 0.0], [0.0, 0.0, 11.161]], "sites_fractional": [["O", 0.3036, 0.7481, 0.2031], ["O", 0.2921, 0.5302, 0.4162], ["O", 0.8377, 0.4685, 0.1116], ["O", 0.5984, 0.6716, 0.611], ["Hf", 0.592, 0.2441, 0.8611], ["Y", 0.9957, 0.597, 0.157], ["O", 0.4796, 0.0951, 0.8816], ["Hf", 0.8479, 0.8393, 0.2601], ["Y", 0.1344, 0.4254, 0.3529], ["O", 0.8033, 0.7148, 0.1305], ["O", 0.8115, 0.2065, 0.3908], ["Hf", 0.3548, 0.9076, 0.531], ["O", 0.4705, 0.2036, 0.3488], ["O", 0.4378, 0.0179, 0.1228], ["O", 0.905, 0.5825, 0.8577], ["Hf", 0.6585, 0.7743, 0.4773], ["Y", 0.07, 0.2892, 0.0387], ["O", 0.0903, 0.0359, 0.7022], ["Y", 0.343, 0.6493, 0.0537], ["Y", 0.7716, 0.7624, 0.9313], ["O", 0.8026, 0.6974, 0.3861], ["O", 0.407, 0.9266, 0.7058], ["Y", 0.1503, 0.1902, 0.585], ["O", 0.9522, 0.3429, 0.8908], ["Y", 0.4447, 0.2505, 0.5478], ["Y", 0.3215, 0.3984, 0.8002], ["Y", 0.6374, 0.0917, 0.3688], ["O", 0.3397, 0.9263, 0.352], ["Hf", 0.8, 0.3393, 0.2462], ["O", 0.6908, 0.3033, 0.0058], ["O", 0.8465, 0.064, 0.6345], ["O", 0.2205, 0.2573, 0.9062], ["O", 0.2764, 0.3211, 0.6322], ["Hf", 0.9155, 0.5754, 0.4654], ["Y", 0.7796, 0.1037, 0.0511], ["Y", 0.6075, 0.4873, 0.6672], ["Y", 0.9785, 0.1044, 0.3143], ["O", 0.1459, 0.7779, 0.7402], ["Y", 0.6661, 0.9894, 0.6797], ["O", 0.7261, 0.3641, 0.776], ["O", 0.674, 0.1885, 0.2034], ["Y", 0.1831, 0.6427, 0.579], ["Y", 0.5158, 0.9141, 0.9618], ["Y", 0.7942, 0.2576, 0.5742], ["Y", 0.9788, 0.4513, 0.7101], ["O", 0.9163, 0.4396, 0.3391], ["O", 0.4538, 0.3066, 0.9709], ["O", 0.0661, 0.4755, 0.5325], ["O", 0.5246, 0.4282, 0.4973], ["O", 0.3138, 0.0903, 0.5261], ["O", 0.9723, 0.1034, 0.9779], ["O", 0.9266, 0.2347, 0.1705], ["O", 0.1343, 0.0131, 0.2296], ["O", 0.7718, 0.8499, 0.5901], ["O", 0.0141, 0.7952, 0.1819], ["Y", 0.4753, 0.8496, 0.2392], ["Hf", 0.4649, 0.7344, 0.7378], ["O", 0.2242, 0.009, 0.9717], ["O", 0.9776, 0.2674, 0.6503], ["Y", 0.9359, 0.1386, 0.7935], ["O", 0.7277, 0.117, 0.8402], ["O", 0.6216, 0.1547, 0.5644], ["O", 0.7023, 0.9279, 0.0135], ["O", 0.6146, 0.8257, 0.8061], ["Y", 0.1576, 0.8222, 0.3142], ["O", 0.1094, 0.4383, 0.1584], ["O", 0.5458, 0.6829, 0.3448], ["O", 0.6398, 0.4312, 0.2649], ["O", 0.141, 0.6487, 0.0115], ["O", 0.3049, 0.2331, 0.1505], ["O", 0.5236, 0.7412, 0.0837], ["O", 0.3655, 0.7283, 0.5859], ["O", 0.8112, 0.4689, 0.5764], ["O", 0.1745, 0.8458, 0.5112], ["O", 0.6794, 0.5768, 0.9516], ["O", 0.9784, 0.6807, 0.6019], ["Hf", 0.4585, 0.5298, 0.364], ["Y", 0.2937, 0.111, 0.3021], ["O", 0.8822, 0.9946, 0.1786], ["O", 0.4469, 0.5596, 0.7791], ["O", 0.4985, 0.3208, 0.7273], ["O", 0.0611, 0.6315, 0.3494], ["Y", 0.6487, 0.596, 0.1473], ["O", 0.9538, 0.9188, 0.3978], ["Y", 0.5099, 0.3052, 0.1673], ["Hf", 0.7958, 0.4395, 0.9354], ["Y", 0.0514, 0.9446, 0.0558], ["Hf", 0.0627, 0.677, 0.8587], ["O", 0.1531, 0.5338, 0.7668], ["O", 0.5426, 0.9159, 0.5012], ["O", 0.1326, 0.2202, 0.3885], ["O", 0.678, 0.8986, 0.3116], ["Hf", 0.3398, 0.1495, 0.9965], ["O", 0.9626, 0.8245, 0.9102], ["O", 0.369, 0.7798, 0.8921], ["Y", 0.9729, 0.8854, 0.5921], ["Y", 0.2372, 0.9325, 0.7972], ["O", 0.4375, 0.5014, 0.1835]]}, "structure_after_r2scan": {"lattice_angstrom": [[10.874, -0.064, 0.124], [-0.064, 10.954, 0.314], [0.124, 0.314, 11.7]], "sites_fractional": [["O", 0.2976, 0.7564, 0.1974], ["O", 0.3014, 0.5094, 0.4168], ["O", 0.8276, 0.4717, 0.1195], ["O", 0.5966, 0.6774, 0.6123], ["Hf", 0.5976, 0.2437, 0.8535], ["Y", 0.997, 0.5953, 0.1607], ["O", 0.4725, 0.0953, 0.8764], ["Hf", 0.8487, 0.8333, 0.2635], ["Y", 0.1356, 0.426, 0.3532], ["O", 0.8039, 0.7273, 0.1299], ["O", 0.81, 0.2028, 0.3974], ["Hf", 0.3491, 0.9074, 0.5305], ["O", 0.4631, 0.2192, 0.3524], ["O", 0.4553, 0.0197, 0.1091], ["O", 0.8941, 0.6093, 0.8512], ["Hf", 0.6511, 0.7712, 0.4691], ["Y", 0.0694, 0.2989, 0.0422], ["O", 0.1025, 0.0392, 0.7045], ["Y", 0.3391, 0.6513, 0.0607], ["Y", 0.7793, 0.7693, 0.9332], ["O", 0.7976, 0.6864, 0.3843], ["O", 0.4159, 0.9269, 0.6952], ["Y", 0.1345, 0.2042, 0.5889], ["O", 0.9619, 0.3878, 0.9133], ["Y", 0.4413, 0.2501, 0.5522], ["Y", 0.32, 0.3929, 0.8025], ["Y", 0.6284, 0.0933, 0.3741], ["O", 0.3446, 0.9313, 0.3547], ["Hf", 0.7979, 0.3397, 0.2568], ["O", 0.6991, 0.2887, 0.9957], ["O", 0.8652, 0.0452, 0.6225], ["O", 0.2201, 0.2602, 0.9212], ["O", 0.2754, 0.3149, 0.6449], ["Hf", 0.9156, 0.5642, 0.4651], ["Y", 0.7815, 0.1122, 0.0682], ["Y", 0.6115, 0.4871, 0.6603], ["Y", 0.9757, 0.101, 0.3154], ["O", 0.1415, 0.7853, 0.7321], ["Y", 0.6585, 0.9744, 0.6637], ["O", 0.7288, 0.3953, 0.7915], ["O", 0.6718, 0.1954, 0.2109], ["Y", 0.184, 0.6297, 0.5813], ["Y", 0.5213, 0.9138, 0.9548], ["Y", 0.7953, 0.2368, 0.5835], ["Y", 0.9593, 0.4545, 0.7181], ["O", 0.9182, 0.4419, 0.3371], ["O", 0.4589, 0.3047, 0.9671], ["O", 0.0624, 0.4525, 0.5362], ["O", 0.5343, 0.4268, 0.501], ["O", 0.303, 0.0912, 0.5246], ["O", 0.968, 0.1156, 0.9789], ["O", 0.924, 0.2375, 0.1762], ["O", 0.1367, 0.0213, 0.2271], ["O", 0.7712, 0.8466, 0.5666], ["O", 0.0187, 0.7934, 0.1848], ["Y", 0.4724, 0.8549, 0.2317], ["Hf", 0.4655, 0.731, 0.7401], ["O", 0.23, 0.0015, 0.9702], ["O", 0.9652, 0.2602, 0.6886], ["Y", 0.9337, 0.0935, 0.7967], ["O", 0.7227, 0.1322, 0.7809], ["O", 0.616, 0.1465, 0.5557], ["O", 0.7156, 0.9511, 0.9846], ["O", 0.6214, 0.8224, 0.8049], ["Y", 0.1571, 0.8232, 0.3157], ["O", 0.1177, 0.4406, 0.1658], ["O", 0.5388, 0.6791, 0.3442], ["O", 0.6336, 0.431, 0.2727], ["O", 0.1368, 0.6478, 0.0079], ["O", 0.3129, 0.2273, 0.1519], ["O", 0.5238, 0.7519, 0.0839], ["O", 0.361, 0.7262, 0.5975], ["O", 0.8055, 0.4528, 0.5732], ["O", 0.1727, 0.8346, 0.5043], ["O", 0.6759, 0.5885, 0.9685], ["O", 0.9762, 0.6647, 0.5949], ["Hf", 0.4713, 0.5115, 0.3591], ["Y", 0.286, 0.1211, 0.3155], ["O", 0.8832, 0.994, 0.1828], ["O", 0.4491, 0.553, 0.7795], ["O", 0.5049, 0.3162, 0.7225], ["O", 0.0661, 0.6272, 0.3542], ["Y", 0.6478, 0.6013, 0.1503], ["O", 0.9596, 0.9072, 0.3905], ["Y", 0.5044, 0.3078, 0.1598], ["Hf", 0.791, 0.4493, 0.9453], ["Y", 0.0544, 0.9499, 0.0604], ["Hf", 0.0663, 0.6794, 0.8566], ["O", 0.1472, 0.5353, 0.7636], ["O", 0.5404, 0.9172, 0.4956], ["O", 0.1227, 0.2184, 0.3946], ["O", 0.6747, 0.8997, 0.3085], ["Hf", 0.3442, 0.1456, 0.0027], ["O", 0.9762, 0.8436, 0.9075], ["O", 0.3696, 0.7773, 0.8886], ["Y", 0.9777, 0.8735, 0.5812], ["Y", 0.2448, 0.9365, 0.7989], ["O", 0.4399, 0.505, 0.1781]]}, "run_times": ["r²SCAN and HSE06 on the channel's crystal in our DFT code (8 atoms): 279 s on 16 vCPUs (AMD EPYC).", "melt, quench and vibrations of the glass with PET-MAD, 6 runs (98 atoms): 1,055 to 2,148 s each on 4 vCPUs (AMD EPYC, Intel Xeon).", "r²SCAN relaxation of the glass in our DFT code, 6 runs (98 atoms): 150 to 453 s each on 16 vCPUs (AMD EPYC, Intel Xeon).", "levels of the glass in our DFT code, once with HSE06 and twice with dielectric-dependent PBE0, 6 runs (98 atoms): 297 to 705 s each on 16 vCPUs (AMD EPYC, Intel Xeon).", "melt and quench of the insulator on the channel with PET-MAD, 10 runs (235 atoms): 661 to 1,618 s each on 16 vCPUs (AMD EPYC, Intel Xeon).", "r²SCAN relaxation of the stack in our DFT code, 10 runs (235 atoms): 363 to 950 s each on 16 vCPUs (AMD EPYC, Intel Xeon)."]}